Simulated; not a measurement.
{"formula": "CaCr(PO4)2", "space_group": "C2/m", "property": "magnetic ground state among collinear orders", "method": {"name": "r²SCAN+U (U = 1 eV on Cr)", "program": "dft", "known_error": "On oxides and halides with a U in our tests, it told rightly whether a magnet has a net moment or is an antiferromagnet in 158 of 184, missed measured ordered moments by 0.3 μB on average, and gave an order to 10 of 11 that really have none. Its competing phases and elements may have used any of our builds. Put on one zero, their energies agreed within 0.13 meV per atom in nine of ten, but about one magnetic run in fifty ended in another state."}, "notes": ["The moments are spins alone, and a site's is that within a sphere whose radius is about 0.4 of its atom's shortest bond.", "A label such as O1 counts that element's sites, in the structure's order."], "caution": "Some of these results are doubtful; see the notes after them.", "values": {"magnetic_order": "ferromagnetic", "kind_of_order_is_decided_in_this_method": false, "net_moment_μB_per_formula_unit": 2.0, "magnetisation_T": 0.17, "site_moments_μB": {"Cr": 1.79, "O1": -0.07}, "list_of_orders": [{"order": "spins opposed in none of the Cr–Cr pairs at 4.66 Å, none at 5.19 Å and all at 6.99 Å", "energy_meV_per_magnetic_atom": -0.1}, {"order": "parallel spins", "energy_meV_per_magnetic_atom": 0}, {"order": "spins opposed in half of the Cr–Cr pairs at 4.66 Å, all at 5.19 Å and all at 6.99 Å", "energy_meV_per_magnetic_atom": 0.9}, {"order": "spins opposed in half of the Cr–Cr pairs at 4.66 Å, all at 5.19 Å and none at 6.99 Å", "energy_meV_per_magnetic_atom": 1.1}, {"order": "spins opposed in all of the Cr–Cr pairs at 4.66 Å, none at 5.19 Å and all at 6.99 Å", "energy_meV_per_magnetic_atom": 10.4}]}, "structure": {"cell": {"a": 7.754, "b": 5.186, "c": 6.99, "beta": 93.07}, "sites": [["Ca", "2a", 0, 0, 0], ["Cr", "2c", 0, 0, 0.5], ["P", "4i", 0.3665, 0, 0.7227], ["O", "4i", 0.2345, 0, 0.5476], ["O", "4i", 0.292, 0, 0.9164], ["O", "8j", 0.0221, 0.2539, 0.2971]], "relaxed_in": "r²SCAN+U (U = 1 eV on Cr)", "starting_structure": "a calculated one from the Alexandria database"}, "ground_state": {"method": "r²SCAN+U", "program": "dft", "energy_above_hull_meV_per_atom": 13}, "notes_on_the_results": {"notes": ["By their coarse meshes of k-points, the list's energies can be several meV off.", "In r²SCAN the crystal comes out antiferromagnetic instead.", "The magnetic order is undecided, since the lowest states are too close to rank with confidence. One of them has opposed spins and no net moment, and the values are for another.", "This is the lowest state found from 12 collinear starts. The list's distances and energies, per Cr, are from rougher runs with fewer k-points, on the structure relaxed from parallel spins. The differences below zero are too small for those runs to tell, and the lowest had no final run. The gap depends on the order: in r²SCAN+U and on the same k-points, another state, with opposed spins and no net moment, has a gap that is 0.29 eV wider. The list leaves out further states, from +5.6 up.", "The electrons with a U may settle in several states, and this is the lowest that a search found in this cell.", "In our tests on oxides of tetravalent or pentavalent Cr, so narrow a gap in r²SCAN with a U was typically a quarter of HSE06's. So it may be several times too narrow, though the only one that we could set against measurement was too wide."]}}